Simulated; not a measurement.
{"formula": "V4MnRu3", "space_group": "P4/mmm", "property": "optical response and colour of a metal", "method": {"name": "r²SCAN", "program": "dft", "known_error": "In our tests on 21 metals, its reflectance near 633 nm missed the measured one by 4 percentage points in the median, but by 19 to 28 in copper, TiN and AuAl₂, and in an earlier test by 38 in VN."}, "notes": ["The spectrum is that of independent particles, without local fields or spin–orbit coupling. The free electrons' damping isn't calculated, but taken as 0.1 eV. The transitions between bands are smeared by 0.1 eV, and their lifetimes, which would smooth peaks and dips, are left out.", "A reflectance is a flat surface's at normal incidence, and the colour is that of its mirror reflection in daylight. They and ε are means over polarisations. The film is free-standing and has that mean ε, and the sunlight is AM1.5G. The sphere is far smaller than the wavelength, and a value for a range is a mean over photon energy. The dip is the lowest clear local minimum from 390 to 750 nm, and its place is only rough.", "These are the figures of the magnetic order that is given, and can change much with that order. The plasma energy and colour can be far off if the moments are false.", "The lowest plasmon is taken as the first energy at which ε₁ rises through zero with an ε₂ under 2, or under 5 if that zero is sharp. The strongest peak of energy loss can lie far higher. Over 8 eV ε₁ often grazes zero, so the plasmon can be many eV wide, and another zero could have counted. Its energy hasn't been tested against measurement.", "The remaining notes are on the crystal's structure and ground state.", "r²SCAN can give a metal moments that are too large, or that the real one lacks, and can choose the wrong order."], "structure": {"cell": {"a": 2.988, "c": 11.95}, "sites": [["V", "2g", 0, 0, 0.1208], ["V", "2g", 0, 0, 0.3742], ["Mn", "1c", 0.5, 0.5, 0], ["Ru", "1d", 0.5, 0.5, 0.5], ["Ru", "2h", 0.5, 0.5, 0.2496]], "relaxed_in": "r²SCAN", "starting_structure": "a calculated one from the Alexandria database"}, "values": {"unscreened_plasma_energy_of_free_electrons_eV": 4.95, "least_unscreened_plasma_energy_over_polarisations_eV": 3.99, "polarisation_of_plasmon_and_onset": "across c", "lowest_plasmon_eV": 10.86, "interband_onset_eV": null, "reflectance_percent": {"450 nm": 58, "550 nm": 57, "633 nm": 58, "650 nm": 58}, "permittivity_at_633_nm": {"ε1": 7.0, "ε2": 31}, "dip_in_reflectance": {"wavelength_nm": 510, "reflectance_percent": 56}, "interband_ε2": {"0.5 eV": 74, "0.75 eV": 39, "1 eV": 31, "1.25 eV": 32, "1.5 eV": 29, "2 eV": 31, "3 eV": 32, "5 eV": 12}, "colour_CIELAB": {"L*": 80, "a*": 1, "b*": -1, "C*": 2}, "sunlight_absorbed_by_an_opaque_piece_percent": 38, "daylight_through_a_10_nm_film_percent": 14, "width_of_hyperbolic_range_eV": 0.0, "absorption_of_a_small_sphere_in_water_um2_per_um3": {"400 to 700 nm": 8.0, "700 to 1350 nm": 4.4}, "mean_interband_ε2_from_800_to_2500_nm": 37}, "ground_state": {"method": "r²SCAN", "program": "dft", "energy_above_hull_meV_per_atom": 53, "magnetic_order": "ferrimagnetic"}, "notes_on_the_results": {"notes": ["The free electrons' plasma energy is 4.95 eV (5.4 across c and 4.0 along c). The plasmon is given for light polarised across c, where the crystal conducts best. That polarisation's ε₁ first rises through zero at 1.30 eV, but with an ε₂ of 29 that is too damped to count as a plasmon. The lowest zero that is sharp, or has little loss, is the plasmon at 10.86 eV.", "For light polarised across c, the ε₂ of the transitions between bands is already over 1 at 0.3 eV, the lowest energy that is looked at, so no onset is given. A clear window, in which it stays under 1 just above the plasmon, is looked for only where the plasmon lies under 5 eV.", "The absorption of a small sphere of it in water has no strong, clear peak between 0.5 and 5 eV, but rises to 37 μm² per μm³ by 5 eV. The sphere's plasmon needs ε₁ near −3.5 and a small ε₂.", "From 1.33 eV to 1.54 eV, ε₁ is negative for one polarisation and positive for another, and that is the widest of several such stretches. But to count as hyperbolic it has to be larger in size than ε₂ in both, and no such range is 0.05 eV wide. Within that stretch it comes nearest at 1.44 eV, where ε is 3.9 + 27i across c and −1.0 + 36i along c."]}, "run_times": {"this_property": ["r²SCAN single point with independent-particle optics (8 atoms, 864 k-points, 432-point k-mesh for the optics, 135 bands, k·p interpolation between the k-points, spin-polarised): 3.0 min on 4 vCPUs (AMD EPYC)."]}}